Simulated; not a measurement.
{"formula": "Bi4Ge3O12", "space_group": "I-43d", "property": "the electronic and static permittivities, Born charges and optical vibrations at Γ", "method": {"name": "the dielectric response, starting from the crystal as relaxed in r²SCAN", "program": "our DFT code", "run_in": "r²SCAN", "as_run": ["Our DFT code calculated the response to a field and the vibrations at Γ by perturbation theory in r²SCAN, for the relaxed crystal."], "by_quantity": ["birefringence: r²SCAN, of the electrons alone, at long wavelengths; in size", "refractive index: r²SCAN, of the electrons alone, at long wavelengths"], "in_general": "Perturbation theory gives the electronic permittivity and, except in most magnets, the Born charges. Where it can't take the ground state's functional, another stands in. Harmonic vibrations give the ions' part. Against measurements, r²SCAN's electronic permittivity was typically 5% off (HSE06's 2%), at worst 31% high or 66% low, and the top frequency 3%. Across 120 crystals, r²SCAN's static permittivity was typically 4% off below 20, and 21% above. Our DFT code gives the electrons' response and force constants. A repeat uses VASP. Our own scripts take slopes where runs give only forces or Berry phases, impose symmetry and sum rules, find the modes, and apply Gonze and Lee's formulas."}, "notes": ["Our DFT code calculated the response to a field and the vibrations at Γ by perturbation theory in r²SCAN, for the relaxed crystal."], "structure": {"cell": {"a": 10.543}, "sites": [["Bi", "16c", 0.0865, 0.0865, 0.0865], ["Ge", "12a", 0.375, 0, 0.25], ["O", "48e", 0.0383, 0.1238, 0.6804]], "relaxed_in": "r²SCAN", "starting_structure": "a measured one from the Crystallography Open Database"}, "values": {"electronic_permittivity": 4.2, "static_permittivity": 15.5, "refractive_index": 2.048, "birefringence": 0, "lowest_optical_vibration_at_Γ_in_cm⁻¹": 50, "highest_vibration_at_Γ_without_the_longitudinal_shift_in_cm⁻¹": 814, "highest_vibration_at_Γ_with_the_longitudinal_shift_in_cm⁻¹": 814}, "notes_on_the_results": {"notes": ["Electronic permittivity ε∞, with the ions held: 4.20. Well below the gap and above the vibrations, the mean gives a refractive index of 2.048.", "Born charges in e, as means over directions: Bi +4.26 (principal values +3.51, +4.64 and +4.64), Ge +3.71, O −2.35 (principal values −3.49, −2.42 and −1.13).", "Static permittivity, with the ions free and the cell held: 15.5. Of the 11.3 that the ions add to the mean, 4.71 comes from the vibration at 148 cm⁻¹ (kinetic energy 42% O, 31% Ge and 27% Bi), 1.78 from that at 359 cm⁻¹ (70% O and 28% Ge) and 1.59 from that at 181 cm⁻¹ (68% O and 28% Ge). The lowest vibration that adds 0.1 or more is at 64 cm⁻¹ (86% Bi), and adds 1.18. The polar vibrations' mean frequency, weighted by what each adds and taken over inverse squares, is 139 cm⁻¹.", "Optical vibrations at Γ, without the longitudinal shift, run from 50 to 814 cm⁻¹, and number 111. The lowest one's kinetic energy is 79% Bi and 16% O, and the highest one's 99% O. With the field that a long polar wave brings, the polar vibrations reach 812 cm⁻¹ at most, so the highest frequency is still the 814 of one that isn't polar."]}, "run_times": {"this_calculation": ["Our DFT code, r²SCAN DFPT Γ-point phonons, permittivity and Born charges with their ground state (38 atoms, 3×3×3 k-mesh): 12 min on 16 vCPUs (Intel Xeon)."]}}